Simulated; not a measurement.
{"formula": "V3Zn3Al", "space_group": "P6_3/m", "property": "orbital make-up of the electronic states", "method": {"name": "r²SCAN, with Löwdin's projections of the states", "program": "our DFT code", "known_error": "In our tests on 61 crystals, our DFT code and VASP agreed within 0.05 eV on a centre and 1 point on a share nine times in ten, but another choice of orbitals often changes a share by 10 to 60% of itself, and typically moves a centre by 0.1 eV, or by 0.3 for an early metal's d and 0.7 for a metal's p."}, "notes": ["Our DFT code projects the states on free atoms' orbitals, made orthogonal by Löwdin's method, and our own script averages over energy, so counts and shares are approximate.", "A shell's centre is the mean energy of the middle 80% of its filled states, over all its element's atoms, and its marks are the means around their 10% and 90% points. Its count includes its share of the bonds, so a formally empty shell has one too.", "In our tests against measurement (in arXiv:1505.05245 and arXiv:2007.11150), r²SCAN put the d states of Zn and Cd 1.6 to 3.2 eV too high.", "Energies are from the Fermi level, and states are counted down to −17 eV. A shell may have gaps between its marks, so its centre is a mean and needn't be a level. Weight in a distant band can pull a mark far out, and the centre too.", "Densities of states are of both spins, and are converged to about 5%, except beside narrow peaks and in dips. Those at the Fermi level are averaged over about 0.1 eV, so beside a steep edge they take in its tail.", "The rest of the states lies in shells that aren't named, such as most elements' outer s, or in no orbital, as between the atoms. Most metals' empty p shells aren't projected on, so their neighbours' counts and shares take in part of that weight.", "The remaining notes are on the crystal's structure and ground state.", "r²SCAN can give a metal moments that are too large, or that the real one lacks, and can choose the wrong order.", "r²SCAN's large moments on V made several metals' volumes over 5% too large in our tests."], "caution": "The crystal's structure or ground state is in some doubt; see the notes after the results.", "values": {"filled_shells": {"V 3d": {"electrons_per_atom": 4.1, "centre_eV": -1.54, "lower_mark_eV": -3.8, "upper_mark_eV": -0.4}, "Zn 3d": {"electrons_per_atom": 9.9, "centre_eV": -7.63, "lower_mark_eV": -8.1, "upper_mark_eV": -7.2}, "Al 3p": {"electrons_per_atom": 2.8, "centre_eV": -3.16, "lower_mark_eV": -6.4, "upper_mark_eV": -1.1}}, "states_at_the_fermi_level_per_eV_per_atom": 0.59, "mean_states_per_eV_per_atom_in_ranges_from_the_fermi_level": {"−1.5 to 0 eV": 0.8, "−0.3 to 0 eV": 0.5, "0 to 0.3 eV": 0.61, "0 to 1.5 eV": 0.72}, "shares_at_the_fermi_level_percent": {"V 3d": 77, "Al 3p": 5, "Zn 3d": 1, "the rest": 17}, "states_at_the_fermi_level_per_eV_per_atom_of_its_element": {"V 3d": 1.06, "Zn 3d": 0.01, "Al 3p": 0.2}}, "structure": {"cell": {"a": 7.208, "c": 4.372}, "sites": [["V", "6h", 0.4735, 0.0996, 0.25], ["Zn", "6h", 0.047, 0.8096, 0.25], ["Al", "2c", "1/3", "2/3", 0.25]], "relaxed_in": "r²SCAN", "starting_structure": "a calculated one from the Alexandria database"}, "ground_state": {"method": "r²SCAN", "program": "our DFT code", "energy_above_hull_meV_per_atom": 83, "magnetic_order": "antiferromagnetic"}, "notes_on_the_results": {"notes": ["Within 1.5 eV of the Fermi level the density of states, per eV and atom and averaged over about 0.1 eV, is highest (1.15) at −1.10 eV. It stays above half of that from −2.28 to −0.38 eV, which reaches beyond those 1.5 eV. Within 1.5 eV of the Fermi level it is lowest (0.44) at +0.45 eV.", "The remaining notes are on the crystal's structure and ground state.", "In its magnetic order, a distortion strains the crystal by up to 1.0% and shifts atoms by up to 0.09 Å, which is averaged out in the structure that is given."]}, "run_times": {"this_property": ["Our DFT code, r²SCAN single point with density of states (14 atoms, 288 k-points, 1,815-point k-mesh for the density of states, spin-polarised): 4.2 min on 16 vCPUs (AMD EPYC)."]}}